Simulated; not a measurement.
{"formula": "Ag2InGaTe2Se2", "space_group": "C2", "property": "point defect", "of": {"defect": "Se vacancy"}, "method": {"name": "r²SCAN+rVV10 supercell at one k-point, searched from several starting structures in PBEsol, corrected for its size, and set against HSE06's band edges", "program": "VASP 6.6.1, with our DFT code for the band edges and the permittivity, and pydefect 0.10.1 for the correction", "known_error": "Seven anion vacancies' levels were 0.6 eV from measured ones on average; formation energies were 0.5 eV off for Schottky and Frenkel pairs, nearly all in halides, and a like calculation of neutral oxygen vacancies was 0.8 eV off."}, "notes": ["Charges from +2 to −2 were calculated, in a supercell of 48 atoms whose images lie 11.6 Å apart. There, at one mean-value k-point, away from Γ, VASP relaxed 13 defect structures with PBEsol, and then, with r²SCAN+rVV10, the best at each charge that the defect held. A relaxation stops, often at its first step in the second functional, once it is predicted to gain under 4 meV more in the first or 8 meV in the second, and that gain is counted. One that runs out of steps may have up to 50 meV left. The size correction (after Kumagai and Oba) uses a static permittivity taken as 11.3 to 11.8 by axis. In our DFT code's perturbation theory with r²SCAN a polar vibration is too near zero in frequency to fix the permittivity, and that vibration is taken as real and very soft.", "The remaining notes are on the crystal's structure and ground state.", "r²SCAN+rVV10 puts Cu's and Ag's filled d levels too high, so such a compound's gap is typically 0.6 to 1.1 eV too narrow, and can close.", "With spin–orbit coupling a gap in r²SCAN+rVV10 is usually too narrow, so it needn't be nearer the real one than the gap without."], "caution": "Some of these results are doubtful; see the notes after them.", "values": {"host_band_gap_eV": 1.15, "stable_charges": [2, 0, -1], "transition_levels": [{"charges": "+2/0", "above_valence_band_eV": 0.27, "below_conduction_band_eV": 0.88}, {"charges": "0/-1", "above_valence_band_eV": 1.01, "below_conduction_band_eV": 0.14}], "formation_energy_with_fermi_level_at_valence_band_top_eV": {"+2": 1.17, "+1": 2.21, "0": 1.7, "-1": 2.71, "-2": 3.92}, "formation_energy_with_fermi_level_in_mid_gap_eV": 1.7, "growth_for_these_energies": {"favours_the_defect": "most", "chemical_potentials_from_elements_at_0_K_eV": {"Se": -0.65}, "in_equilibrium_with": ["the phases into which the crystal would decompose, in its place", "elemental Ag", "solid AgGaSe₂ from the Materials Project", "solid Ga₂Se₃ from the Materials Project"]}, "opposite_growth": {"chemical_potentials_from_elements_at_0_K_eV": {"Se": -0.35}, "in_equilibrium_with": ["the phases into which the crystal would decompose, in its place", "elemental Te", "solid AgGaSe₂ from the Materials Project", "solid AgInTe₂ from the Materials Project", "solid InGaSe₃ from the Materials Project", "solid Ag₂Te from the Materials Project"], "adds_to_formation_energy_eV": 0.29}, "unpaired_electrons": {"+2": 0, "0": 0, "-1": 1}}, "structure": {"cell": {"a": 8.83, "b": 11.851, "c": 6.151, "beta": 134.28}, "sites": [["Ag", "2a", 0, 0, 0], ["Ag", "2b", 0, 0.7795, 0.5], ["In", "2a", 0, 0.5123, 0], ["Ga", "2b", 0, 0.2735, 0.5], ["Te", "4c", 0.2356, 0.1477, 0.4864], ["Se", "4c", 0.225, 0.3864, 0.9617]], "relaxed_in": "r²SCAN+rVV10", "starting_structure": "a calculated one from the Materials Project"}, "ground_state": {"method": "r²SCAN+rVV10", "program": "our DFT code", "energy_above_hull_meV_per_atom": 24, "magnetic_order": "none"}, "notes_on_the_results": {"notes": ["Aligned by the mean electrostatic potential, HSE06's valence-band top lies 0.31 eV below r²SCAN+rVV10's, and its conduction-band bottom 0.22 eV above r²SCAN+rVV10's, whose gap is 0.63 eV with the supercell's settings. These values leave out spin–orbit coupling, which narrows the ground state's gap by 0.14 eV. Unless it is said below, a deep level stays put while those edges move, so its depth changes by that edge's shift.", "The level (+2/0) takes more than one electron at once (negative U), and there the charge +1 lies 0.78 eV higher.", "At a charge of +2, one In atom nearby moves 1.0 Å away from the site, and then has 1 Se at 2.55 Å and 2 Te at 2.70 to 2.74 Å. At a charge of 0, its nearest Ga (at first 2.43 Å away) moves about 0.35 Å inwards, its nearest In (at first 2.62 Å away) moves about 0.65 Å inwards, and its 2 nearest Ag (at first 2.64 to 2.69 Å away) move about 0.75 Å outwards. At a charge of −1, with one unpaired electron and 55% of the atoms' spin on one Ga, one In, two Te and one Ag, one Ag atom nearby moves 1.5 Å towards the site, and then has 1 Ga at 2.65 Å, 1 Ag at 2.82 Å, 1 In at 2.85 Å and 2 Te at 2.99 to 3.20 Å.", "These energies put the crystal 24 meV per atom above its competing phases of other formulas, which is within the functional's error, so it is taken as level with them, which narrows the chemical potentials' range or fixes them.", "That near the valence-band top, and at so high a charge, (+2/0) may not lie in the gap at all, given the error of the correction for the cell's size.", "At a charge of −2, where it isn't stable, the last carriers may be the band's own, which only so small a cell holds near the defect. The level (+2/0) lies inside r²SCAN's own valence band, and would leave the gap if it moved with that edge to HSE06's. The level (0/−1) lies inside r²SCAN's own conduction band, and would leave the gap if it moved with that edge to HSE06's. Only the nearest neighbours are listed, so longer bonds may be left out."]}, "run_times": {"this_property": ["Our DFT code, r²SCAN single point, 2 runs (8 atoms): 18 s (45 k-points) and 33 s (180 k-points) on 4 vCPUs (Intel Xeon).", "Our DFT code, r²SCAN single point with band energies (8 atoms, 96 k-points, bands at 171 k-points): 15 s on 16 vCPUs (AMD EPYC).", "Our DFT code, r²SCAN single point with band energies, 2 runs (8 atoms): 10 s (75 k-points, bands at 4 k-points) and 40 s (96 k-points, bands at 5 k-points) on 4 vCPUs.", "Our DFT code, HSE06 single point with band energies (8 atoms, 75 k-points, bands at 3 k-points): 2.8 min on 16 vCPUs (Intel Xeon).", "Our DFT code, HSE06 single point (8 atoms, 75 k-points): 2.0 min on 16 vCPUs (Intel Xeon).", "Our DFT code, r²SCAN DFPT Γ-point phonons, permittivity and Born charges with their ground state (8 atoms, 180 k-points, further k-points of its own for the field's response): 4.3 min on 16 vCPUs (AMD EPYC).", "pydefect, finite-size charge corrections, 15 runs: 2 s each on 4 vCPUs (Intel Xeon), summing to 30 s.", "Its runs, timed or not, include those on the perfect crystal, and any on an element, but not those behind its hull of competing phases."]}}